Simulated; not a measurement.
{"formula": "BaSr2BiN", "space_group": "P4/mmm", "property": "band gap", "method": {"name": "HSE06, without phonons or spin–orbit coupling, but for the values that name the coupling", "program": "dft", "known_error": "In our tests on 27 semiconductors to which it gave under 1 eV, HSE06 missed the measured gap by 0.2 eV on average."}, "notes": ["The change that spin–orbit coupling makes to the gap is from HSE06 made self-consistent with it.", "In our tests on 16 gaps under 4 eV, HSE06 with the coupling was 0.2 eV narrower than measured on average, and it can be 1 eV narrower in an ionic crystal."], "caution": "Some of these results are doubtful; see the notes after them.", "structure": {"cell": {"a": 5.247, "c": 5.453}, "sites": [["Ba", "1a", 0, 0, 0], ["Sr", "2e", 0, 0.5, 0.5], ["Bi", "1c", 0.5, 0.5, 0], ["N", "1b", 0, 0, 0.5]], "relaxed_in": "r²SCAN+rVV10", "starting_structure": "a calculated one from the Alexandria database"}, "values": {"band_gap_eV": 0.44, "gap_type": "direct", "valence_top_at": "Γ", "conduction_bottom_at": "Γ", "least_direct_gap_eV": 0.44, "band_gap_with_spin_orbit_eV": 0.27, "least_direct_gap_with_spin_orbit_eV": 0.27}, "ground_state": {"method": "r²SCAN+rVV10", "program": "dft", "energy_above_hull_meV_per_atom": 45, "band_gap_eV": 0.0, "band_gap_with_spin_orbit_eV": 0.0, "magnetic_order": "none"}, "notes_on_the_results": {"notes": ["In so narrow a gap the coupling may have inverted the bands, which this calculation doesn't check.", "The remaining notes are on the crystal's structure and ground state.", "The ground state's bands, in r²SCAN+rVV10, touch or overlap only slightly, and that functional can close a real gap."]}, "run_times": {"this_property": ["HSE06 single point with band energies, 2 runs (5 atoms, 5×5×5 k-mesh): 11 s (bands at 3 k-points) and 13 s (bands at 5 k-points) on 16 vCPUs (AMD EPYC).", "HSE06+SOC single point with band energies, 4 runs (5 atoms, 5×5×5 k-mesh): from 79 s (bands at 2 k-points) to 93 s (bands at 5 k-points) on 16 vCPUs (AMD EPYC), summing to 5.8 min.", "Together these used 99 vCPU-minutes."]}}